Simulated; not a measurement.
{"formula": "Zr2TiPdN", "space_group": "P4/mmm", "property": "magnetic ordering temperature, exchange couplings and magnons", "method": {"name": "r²SCAN linear response, with a classical Monte Carlo", "program": "The DFT code and UppASD 6.0.2"}, "notes": ["The spins are turned slightly, with all the electrons free to relax, and the energy is mapped on E = −Σ J e·e over pairs of unit vectors, so a positive J favours parallel spins.", "The model leaves out anisotropy, which can hold a collinear order against a small gain.", "The Curie–Weiss temperature is much rougher than an ordering temperature, and can have the wrong sign where couplings compete.", "A coupling's neighbours are the number of such pairs that an atom of its first site has, on average.", "The remaining notes are on the crystal's structure and ground state.", "r²SCAN can give a metal moments that are too large, or that the real one lacks, and can choose the wrong order."], "caution": "Some of these results are doubtful; see the notes after them.", "structure": {"cell": {"a": 4.471, "c": 4.039}, "sites": [["Zr", "2e", 0, 0.5, 0.5], ["Ti", "1a", 0, 0, 0], ["Pd", "1c", 0.5, 0.5, 0], ["N", "1b", 0, 0, 0.5]], "relaxed_in": "r²SCAN", "starting_structure": "a calculated one from the Alexandria database"}, "values": {"curie_temperature_K": null, "mean_field_temperature_K": null, "curie_weiss_temperature_K": 68, "model_keeps_the_order": false, "magnon_bandwidth_meV": null, "mean_spins_with_what_they_induce_μB": {"Ti": 0.84}, "chief_couplings": [{"pair": "Ti–Ti", "distance_Å": 4.04, "neighbours": 2, "J_meV": 4.14}, {"pair": "Ti–Ti", "distance_Å": 4.47, "neighbours": 4, "J_meV": -1.73}, {"pair": "Ti–Ti", "distance_Å": 6.03, "neighbours": 8, "J_meV": 2.43}, {"pair": "Ti–Ti", "distance_Å": 6.32, "neighbours": 4, "J_meV": -0.95}, {"pair": "Ti–Ti", "distance_Å": 7.5, "neighbours": 8, "J_meV": 0.32}, {"pair": "Ti–Ti", "distance_Å": 9.23, "neighbours": 8, "J_meV": 0.31}]}, "ground_state": {"method": "r²SCAN", "program": "dft", "energy_above_hull_meV_per_atom": 93, "magnetic_order": "ferromagnetic"}, "notes_on_the_results": {"notes": ["In this calculation it is a metal. The moment on Zr (0.12 μB) counts as induced, and not as a spin. Induced moments are by Hirshfeld's partitioning.", "All of one atom's couplings add up to: Ti +17.7 meV. The model fades them out between 12 and 24 Å, and each sum is of the faded ones, though the chief couplings are given whole.", "Cooled in UppASD, the model ends in a spiral with a period of about 25 Å, 0.30 meV per spin below this order. That gain is 3.3% of the cooled state's energy. In that state the Ti–Ti pairs at 6.03 Å that are parallel in this order have a mean cosine of +0.71, and the Ti–Ti pairs at 10.78 Å that are parallel in this order have a mean cosine of −0.12.", "In a classical Monte Carlo (UppASD) the cooled state orders at 43 K, against 71 K in mean field. Since that state isn't the collinear order that was calculated, neither of its temperatures is given as a value. Couplings from small turns may not hold so far from the calculated order, so they suggest only that turning some spins would lower it. Moments this small change their size as they turn, which the model leaves out, so the temperatures may be wrong by a factor of two or more.", "The response is on a k-mesh of 1,024 points, with a smearing of 0.1 eV.", "A metal's distant couplings converge slowly. In our test on 142 metals of up to 16 atoms, by the force theorem, a k-mesh 1.5 times as fine, with the couplings faded out by 36 Å, changed the mean-field temperature by a median 1%. It changed those stiffnesses and magnon speeds that we would give as values by a median 3%, and one in ten by over 14%, and it reversed the order's stability against small turns in 9 of the metals."]}, "run_times": {"this_property": ["r²SCAN single point (5 atoms, 180 k-points, spin-polarised, light settings): 12 s on 4 vCPUs (Intel Xeon).", "r²SCAN single point with exchange couplings (5 atoms, 1,024 k-points, spin-polarised): 3.9 min on 4 vCPUs (Intel Xeon).", "UppASD, classical Heisenberg Monte Carlo temperature scan with the model's ground state (1 spin and 353 couplings per cell, supercells of some thousands of spins): 7.7 min on 2 vCPUs (Intel Xeon).", "Together these used 32 vCPU-minutes."]}}